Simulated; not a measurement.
{"formula": "BaGeB2S6", "space_group": "P1", "property": "Seebeck coefficient against doping and temperature", "of": {"carriers": "electrons"}, "method": {"name": "Boltzmann equation at a constant relaxation time, on r²SCAN's bands with spin–orbit coupling", "program": "The DFT code and BoltzTraP2 26.3.1", "known_error": "In our only tests with gaps over 1 eV in r²SCAN, on three oxides and TiCoSb, whose gaps reach 2.2 eV, it fell short of all 14 measured coefficients, typically by a third."}, "notes": ["BoltzTraP2 interpolated the bands from 531 k-points that symmetry leaves distinct, and misses further points near the edges by about 1 meV.", "Each mass is that of one parabolic band with as many electrons and the same conductivity or Seebeck coefficient.", "The values without an axis are for grains of all orientations side by side. In so low a symmetry the axes are the conductivity's principal ones, which are found anew at each doping and temperature.", "While one sign of carrier conducts, the coefficient depends on how the relaxation time changes with energy, and not on its length. The second set of values has scattering in proportion to the density of states, which in doped crystals missed measurements by more, nearly always falling short, and sometimes had the wrong sign.", "The highest power factor is sought among the dopings of 10¹⁷ to 10²¹ per cm³ that give the coefficient the carriers' own sign, and leave the Fermi level within 0.5 eV of the gap.", "Doping only moves the Fermi level in the static crystal's bands, which is crude at 10²¹ per cm³. Phonon drag and polarons are left out, and whether the crystal can be so doped or so heated isn't calculated.", "The remaining notes are on the crystal's structure and ground state.", "The gap in r²SCAN is typically 20 to 30% too narrow, by our tests."], "values": {"net_doping_per_cm3": [1e+18, 1e+19, 1e+20, 1e+21], "seebeck_coefficient_microvolt_per_K": {"300 K": [-626, -428, -235, -79], "600 K": [-710, -512, -315, -130], "900 K": [-749, -551, -353, -158]}, "seebeck_coefficient_with_scattering_by_density_of_states_microvolt_per_K": {"300 K": [-563, -366, -178, -33], "600 K": [-655, -456, -261, -84], "900 K": [-709, -511, -314, -130]}, "seebeck_coefficient_by_axis_microvolt_per_K": {"best conducting": {"300 K": [-622, -424, -230, -65], "600 K": [-696, -498, -300, -112], "900 K": [-732, -534, -335, -139]}, "second": {"300 K": [-629, -432, -243, -103], "600 K": [-736, -538, -342, -158], "900 K": [-776, -577, -380, -184]}, "third": {"300 K": [-651, -453, -263, -110], "600 K": [-742, -544, -347, -159], "900 K": [-776, -578, -380, -182]}}, "conductivity_over_relaxation_time_1e18_per_ohm_m_s": {"300 K": [0.02, 0.2, 1.9, 15], "600 K": [0.015, 0.15, 1.4, 12], "900 K": [0.011, 0.11, 1.1, 9.5]}, "conductivity_over_relaxation_time_by_axis_1e18_per_ohm_m_s": {"best conducting": {"300 K": [0.043, 0.43, 4.2, 29], "600 K": [0.029, 0.29, 2.9, 22], "900 K": [0.021, 0.21, 2.0, 16]}, "second": {"300 K": [0.012, 0.12, 1.1, 9.8], "600 K": [0.0099, 0.099, 0.98, 9.0], "900 K": [0.0085, 0.085, 0.85, 7.9]}, "third": {"300 K": [0.0055, 0.055, 0.55, 5.3], "600 K": [0.0052, 0.052, 0.52, 4.9], "900 K": [0.0046, 0.046, 0.45, 4.3]}}, "fermi_level_above_the_conduction_band_bottom_eV": {"300 K": [-0.12, -0.06, 0.0, 0.1], "600 K": [-0.31, -0.19, -0.07, 0.08], "900 K": [-0.52, -0.34, -0.16, 0.04]}, "conductivity_mass_in_electron_masses": {"300 K": [1.4, 1.4, 1.4, 1.9], "600 K": [1.9, 1.9, 1.9, 2.4], "900 K": [2.5, 2.5, 2.5, 3.0]}, "seebeck_mass_in_electron_masses": {"300 K": [2.8, 2.8, 2.8, 2.8], "600 K": [2.7, 2.7, 2.7, 2.5], "900 K": [2.4, 2.4, 2.4, 2.2]}, "highest_power_factor_over_relaxation_time_1e10_W_per_m_K2_s": {"300 K": 12, "600 K": 22, "900 K": 25}, "doping_at_that_power_factor_per_cm3": {"300 K": 3e+20, "600 K": 5e+20, "900 K": 7e+20}, "seebeck_coefficient_at_that_power_factor_microvolt_per_K": {"300 K": -161, "600 K": -177, "900 K": -190}, "gap_of_these_bands_eV": 2.88}, "structure": {"cell": {"a": 5.808, "b": 5.972, "c": 6.098, "alpha": 103.01, "beta": 98.23, "gamma": 100.74}, "sites": [["Ba", "1a", 0, 0, 0], ["Ge", "1a", 0.5357, 0.7843, 0.3986], ["B", "1a", 0.3787, 0.5214, 0.799], ["B", "1a", 0.8047, 0.3826, 0.5618], ["S", "1a", 0.108, 0.2837, 0.5994], ["S", "1a", 0.2628, 0.562, 0.0903], ["S", "1a", 0.4233, 0.8278, 0.7372], ["S", "1a", 0.6011, 0.1292, 0.3068], ["S", "1a", 0.6758, 0.4229, 0.8352], ["S", "1a", 0.8702, 0.6635, 0.451]], "relaxed_in": "r²SCAN", "starting_structure": "a guess, made by putting other elements into another crystal's structure, and relaxing or resizing it with learned potentials"}, "ground_state": {"method": "r²SCAN", "program": "dft", "energy_above_hull_meV_per_atom": 0, "magnetic_order": "none"}, "notes_on_the_results": {"notes": ["The bands have a gap of 2.88 eV, against a gap of 2.89 eV without spin–orbit coupling.", "Within 0.3 eV of their bottom, the conduction bands have minima at a point near k = (0.21, −0.39, 0.38) (2 valleys) and at the zone-boundary point k = (0, 0.5, 0) (one valley, 0.15 eV higher). Here k is in the reciprocal axes of the conventional cell. Valleys with a barrier of under 15 meV between them count as one."]}, "run_times": {"this_property": ["r²SCAN+SOC single point with band energies, 3 runs (10 atoms, 48 k-points): from 29 s (bands at 106 k-points) to 67 s (bands at 312 k-points) on 16 vCPUs (AMD EPYC), summing to 2.2 min.", "BoltzTraP2, band interpolation and Boltzmann transport (10 atoms, 16 bands, 531 irreducible k-points): 12 s on 4 vCPUs (Intel Xeon).", "BoltzTraP2, band interpolation and search for valleys (10 atoms, 16 bands, 531 irreducible k-points): 7 s on 4 vCPUs (Intel Xeon).", "Together these used 37 vCPU-minutes."]}}